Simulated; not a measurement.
{"formula": "KSF5", "space_group": "Pnma", "property": "spin–orbit splittings at the band edges", "method": {"name": "r²SCAN with spin–orbit coupling", "program": "dft", "known_error": "In our tests on 11 semiconductors with no atom heavier than tellurium, r²SCAN's split-off energies were typically 5% under the measured ones (in Carrier and Wei, arXiv:cond-mat/0403409), while its gaps are usually too narrow, and its spin splittings have had only one test against measurement (Sakano et al., arXiv:1205.3005)."}, "notes": ["The bands, and so the gap, were made self-consistent with spin–orbit coupling, with no atom moved.", "The crystal has an inversion, which with time reversal keeps every level twofold, so no band's spins are split.", "The remaining notes are on the crystal's structure and ground state.", "The gap of a halide in r²SCAN is typically 25 to 35% too narrow, by our tests."], "caution": "The crystal's structure or ground state is in some doubt; see the notes after the results.", "values": {"r²SCAN_gap_without_the_coupling_eV": 5.39, "r²SCAN_gap_with_the_coupling_eV": 5.39, "valence_top_at": "Γ", "conduction_bottom_at": "Γ", "valence_spin_splitting_meV": 0, "valence_spin_splitting_coefficient_α_eV_Å": 0, "conduction_spin_splitting_meV": 0, "conduction_spin_splitting_coefficient_α_eV_Å": 0}, "structure": {"cell": {"a": 9.641, "b": 5.871, "c": 7.379}, "sites": [["K", "4c", 0.1562, 0.25, 0.1494], ["S", "4c", 0.0949, 0.25, 0.651], ["F", "4c", 0.2528, 0.25, 0.7195], ["F", "8d", 0.0715, 0.0369, 0.8179], ["F", "8d", 0.1504, 0.0427, 0.4984]], "relaxed_in": "r²SCAN", "starting_structure": "a guess, made by putting other elements into another crystal's structure, and relaxing or resizing it with learned potentials"}, "ground_state": {"method": "r²SCAN", "program": "dft", "energy_above_hull_meV_per_atom": 0, "magnetic_order": "none"}, "notes_on_the_results": {"notes": ["Without the coupling, neither edge is a threefold level that lies clear of the other bands, so no split-off energy is given.", "The remaining notes are on the crystal's structure and ground state.", "Learned potentials relaxed some other structures of this formula and put them higher, and DFT didn't calculate them, so one may still be lower."]}, "run_times": {"this_property": ["r²SCAN+SOC single point with band energies (28 atoms, 24 k-points, with a search for the band edges over many further k-points): 24 s on 16 vCPUs (Intel Xeon)."]}}